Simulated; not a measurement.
{"material": "amorphous Si₈₉Zr₁₁ oxynitride with 76% N", "nominal_atomic_percent": {"N": 44.97, "O": 14.2, "Si": 36.34, "Zr": 4.49}, "how_its_cells_were_made": "The learned potential PET-MAD-S 1.6 cooled 6 melts of about 98 atoms (starting temperature 3500 to 4000 K) at 76 to 89 K/ps, with its pressure corrected to DFT's, to 45% of their starting temperature, and then to 300 K in a few ps. VASP, in r²SCAN+rVV10 without spin, then relaxed each glass's atoms and volume at 0 K. Springs kept the hot anions from pairing. So fast a quench leaves more disorder than a real glass has, and the composition may really crystallise or unmix.", "cell": "Number 2 of 6. One cell's values scatter about the glass's.", "atoms_in_the_cell": {"N": 44, "O": 14, "Si": 35, "Zr": 5}, "structure": {"method": "A learned potential's quench, last relaxed in r²SCAN+rVV10 by our DFT code.", "cubic_cell_side_angstrom": 10.379, "positions_angstrom": {"N": [[6.8, 9.88, 2.59], [8.48, 3.58, 9.65], [7.28, 4.72, 2.58], [1.11, 6.45, 6.91], [6.94, 5.9, 10.06], [3.43, 0.83, 6.17], [2.42, 10.11, 3.78], [3.74, 2.25, 3.93], [0.02, 5.9, 1.81], [2.63, 4.19, 6.04], [10.01, 10.28, 3.05], [4.99, 4.99, 7.26], [7.69, 7.32, 1.67], [0.64, 4.79, 4.6], [0.73, 8.73, 1.34], [7.51, 0.97, 9.26], [4.47, 0.67, 1.79], [0.71, 1.59, 5.05], [6.49, 7.27, 7.73], [2.2, 6.49, 0.11], [7.08, 9.82, 7.49], [0.04, 3.9, 7.36], [1.56, 1.96, 2.37], [2.93, 8.08, 2.11], [5.23, 7.93, 3.73], [6.26, 5.82, 5.13], [6.42, 8.87, 10.16], [0.81, 3.78, 10.35], [4.52, 7.0, 9.19], [9.83, 5.97, 9.17], [3.02, 1.93, 0.08], [5.95, 3.24, 9.74], [4.93, 6.25, 1.43], [9.11, 7.87, 6.83], [9.21, 2.64, 3.46], [3.56, 6.08, 4.03], [1.17, 9.37, 6.19], [0.87, 7.61, 3.96], [0.49, 8.43, 8.91], [4.67, 0.36, 9.02], [8.91, 6.55, 4.17], [7.31, 1.96, 1.41], [3.68, 2.65, 8.11], [4.18, 7.49, 6.29]], "O": [[3.68, 4.51, 10.0], [9.8, 0.35, 7.79], [7.4, 4.52, 7.53], [6.39, 2.15, 3.55], [8.77, 9.44, 0.69], [0.25, 1.01, 0.4], [2.35, 4.61, 2.01], [7.34, 8.7, 5.15], [2.91, 9.46, 10.34], [1.96, 0.42, 8.3], [5.52, 0.18, 4.81], [5.28, 2.97, 5.96], [8.12, 1.82, 6.58], [7.76, 4.08, 5.14]], "Si": [[1.6, 8.8, 2.92], [7.47, 8.31, 6.86], [1.32, 5.17, 0.91], [10.28, 7.14, 7.97], [1.09, 4.82, 6.35], [10.11, 10.14, 1.34], [4.87, 6.66, 7.57], [7.41, 2.35, 10.16], [6.29, 10.17, 8.98], [3.07, 1.13, 2.86], [7.68, 2.97, 2.78], [6.2, 7.33, 9.42], [8.23, 0.7, 7.74], [0.04, 6.05, 3.55], [1.91, 0.37, 5.36], [4.12, 7.09, 2.69], [6.69, 5.93, 1.43], [3.42, 0.99, 7.87], [3.81, 0.39, 0.17], [6.17, 9.27, 4.06], [7.62, 5.45, 4.14], [7.06, 4.45, 9.13], [3.95, 3.75, 6.9], [10.0, 4.23, 9.06], [4.87, 6.75, 4.92], [3.86, 6.03, 0.03], [6.12, 1.07, 2.3], [4.2, 3.04, 9.67], [0.12, 1.52, 3.41], [2.15, 8.16, 0.55], [0.74, 9.77, 7.9], [4.67, 1.55, 5.14], [1.39, 2.25, 0.63], [7.3, 8.91, 1.28], [6.4, 4.5, 6.25]], "Zr": [[2.6, 4.07, 3.91], [9.54, 7.23, 0.48], [9.5, 2.89, 5.67], [9.51, 8.47, 4.86], [2.22, 7.55, 5.69]]}}, "density": {"method": "The volume that VASP's r²SCAN+rVV10 gave after the learned potential's quench.", "known_error": "It was 4% from the measured density (root mean square) in 45 oxide glasses and dense films.", "g_per_cm3": 3.38}, "thermal_conductivity": {"method": "Calculated by the harmonic theory of Allen and Feldman, in r²SCAN+rVV10 without spin, by our plane-wave PAW DFT code. That relaxed the cell's atoms again at its volume, to 0.003 eV/Å, and found its force constants by perturbation theory, at 500 eV and Γ. They were interpolated to 4×4×4 wavevectors, with the long-ranged forces of the Born charges. A mode's diffusivity sums its couplings to the others by the heat flux, and we gave that sum's delta function a Gaussian's standard deviation of 1.8 meV, which is four spacings of the lower half of the modes. The modes have Bose–Einstein statistics, and the structure is frozen at every temperature. Anharmonicity, the long free paths of sound waves, any electrons' heat and a film's interfaces are left out.", "known_error": "It usually reads low, and it failed its check on films. For about 55 bulk oxide glasses at room temperature, it gave a median 0.8 of the measured value, and 0.65 to 1.1 for eight in ten. About a quarter of those were measured as diffusivities, which we multiplied by our own heat capacities. For 19 oxide and nitride films the median was 0.8 too, but that range was 0.5 to 1.6, and it predicted the changes between one laboratory's films no better than assuming none. In–Zn and In–Ga–Zn oxides read 0.45 to 0.75, and no oxide of Hf or Zr could be checked. Other temperatures are nearly unchecked, and the cold values can be much lower still, as Si₃N₄'s was at 100 K.", "at_300_k_w_per_m_k": 1.18, "along_x_y_and_z_at_300_k_w_per_m_k": [1.17, 1.16, 1.21], "by_temperature_w_per_m_k": {"100 K": 0.442, "150 K": 0.702, "200 K": 0.906, "250 K": 1.06, "300 K": 1.18, "400 K": 1.34, "500 K": 1.44, "600 K": 1.5}}, "dielectric_response": {"method": "Perturbation theory in r²SCAN+rVV10 by our DFT code, on a shifted 2×2×2 mesh, with the ions' part from the harmonic modes at Γ. One soft mode can dominate that part in a cell.", "known_error": "These weren't themselves checked against measurements. In 356 oxide cells both constants were a median 2% above those of a method in VASP, whose static constant erred by about 25% against measured oxides. That one was 1.6 to 1.8 times too high for five of nine films with much La or Zr, and only 0.4 to 0.6 of the four highest measured constants, those of Nb₂O₅, SrTa₂O₆, LaLuO₃ and a bismuth borate.", "electronic_dielectric_constant": 4.16, "static_dielectric_constant": 10.1, "mean_born_charges_e": {"N": -2.51, "O": -2.14, "Si": 3.38, "Zr": 4.45}}, "run_times": ["r²SCAN+rVV10 relaxation, perturbation theory with a field and Allen–Feldman sums in our DFT code (98 atoms): 365 s on 16 vCPUs (AMD EPYC)."]}